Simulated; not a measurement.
{"title": "P in place of As, by its depth in GaAs(001)-c(4×4)β, strained by −3.0% in its plane", "sort": "surface segregation", "process": "epitaxy on GaAs from the vapour, or its doping, pretreatment or contamination", "equation": "P (deep) + As (shallow) → P (shallow) + As (deep)", "surface": "GaAs(001)-c(4×4)β, strained by −3.0% in its plane: blocks of three As dimers on a whole layer of As. It is clean.", "series": [{"series": "surface segregation, as the strain changes (dopant: P; its sublattice: anion sites; crystal: GaAs; face: (001)-c(4×4)β; cover: none)", "what_changes": "the strain", "here": "strained by −3.0% in its plane"}, {"series": "surface segregation, as the dopant changes (its sublattice: anion sites; crystal: GaAs; face: (001)-c(4×4)β; cover: none; strain: strained by −3.0% in its plane)", "what_changes": "the dopant", "here": "P"}, {"series": "surface segregation, as the face changes (dopant: P; its sublattice: anion sites; crystal: GaAs; cover: none; strain: strained by −3.0% in its plane)", "what_changes": "the face", "here": "(001)-c(4×4)β"}], "method": {"slab": "The slab has 14 atomic layers, and was built, before its strain, at the bulk's r²SCAN+rVV10 lattice constants. Its lowest two layers are held, as is the underside's ending of H on three dangling bonds in four. The top's reconstruction and cover were chosen, and weren't tested against others. The dopant was relaxed from the lattice's sites. No other form, such as an interstitial, was searched for. For this record DFT relaxed all but the 28 held atoms of the slab's 122 (Ga₄₈As₆₁PH₁₂), in a periodic cell of 10.96 by 10.96 Å at 90° (1.20 nm²) that is 32.5 Å high.", "dft": "Plane-wave PAW DFT in our DFT code, with a cutoff of 510 eV (around which the plane waves fade out), a 2×2 mesh of k-points shifted from Γ by 0.5 and 0.5 of a step, Gaussian smearing of 0.02 eV and a dipole correction. Structures were converged on r²SCAN+rVV10's own forces, to 0.03 eV/Å unless a doubt says otherwise, by our optimiser, in which a learned potential only chooses the next point. Each energy is then a single point with a search for lower electronic states, magnetic ones included. The values in HSE06-D3(BJ), rev-vdW-DF2, RPBE and ωB97M-V are such single points on r²SCAN+rVV10's structures, and not those methods' own minima or saddles. RPBE has no dispersion term, so can put a state that dispersion binds, as it does a large adsorbed molecule, far too high.", "search": "Each slab was relaxed by DFT from the built lattice, with no search for rebuilt forms, so a lower form may exist."}, "known_errors": ["This sort of step missed our check against measurements. Against 6 measured segregation enthalpies on Si(001) and Ge(001), r²SCAN+rVV10 was off by 0.29 eV on average (53% of their mean size), and too low in 4. On the same structures the error was 0.30 eV (53%) in HSE06-D3(BJ), 0.26 eV (47%) in rev-vdW-DF2, 0.28 eV (51%) in RPBE. Of 9 differences over 0.3 eV between those cases, r²SCAN+rVV10 had the right sign in 8, and was off by 0.39 eV (72%) on average. The references are all one laboratory's, from growth that may not have reached equilibrium, and no compound was checked.", "On our structures, mostly of non-metals, VASP's single points repeated 133 of r²SCAN+rVV10's barriers to 0.008 eV on average (1% of their mean size), and 159 reaction energies to 0.012 eV (1%). A finer k-mesh moved such values by under 0.01 eV on average (under 1%), and by 0.17 eV at most.", "Segregation energies can depend more on the k-mesh than that average, where the dopant gives a carrier. A dopant can also give its carrier to the surface's own states, and its energy then needn't have levelled off by the deep reference's layer.", "Energies are electronic ones, extrapolated to no smearing, with no zero-point, thermal or entropy terms and no spin–orbit coupling. They hold for this slab and coverage, and the slab's size wasn't varied for this case."], "values": [{"quantity": "segregation energy to the top atomic layer", "definition": "The neutral slab's energy with the P atom there, less that with it in the eighth atomic layer, so it's negative where the shallower site is favoured. There is one P atom to 120 Å² of the face, so neither state is the dilute bulk's. Where a layer has several such sites, the lowest counts.", "eV": {"r²SCAN+rVV10": 0.45, "HSE06-D3(BJ)": 0.43, "rev-vdW-DF2": 0.47, "RPBE": 0.48}, "agreement": "The slab's 3 methods with dispersion agree on the sign, and span 0.04 eV, or 9% of r²SCAN+rVV10's value. RPBE, without dispersion, has the same sign as r²SCAN+rVV10."}, {"quantity": "segregation energy to the second atomic layer (a fourfold site next to two anions)", "definition": "As for the value before, at this site.", "eV": {"r²SCAN+rVV10": 0.1, "HSE06-D3(BJ)": 0.09, "rev-vdW-DF2": 0.12, "RPBE": 0.12}, "agreement": "The slab's 3 methods with dispersion agree on the sign, and span 0.03 eV. RPBE, without dispersion, has the same sign as r²SCAN+rVV10."}, {"quantity": "segregation energy to the second atomic layer (a threefold site next to one anion)", "definition": "As for the value before, at this site.", "eV": {"r²SCAN+rVV10": 0.28, "HSE06-D3(BJ)": 0.27, "rev-vdW-DF2": 0.3, "RPBE": 0.29}, "agreement": "The slab's 3 methods with dispersion agree on the sign, and span 0.03 eV, or 11% of r²SCAN+rVV10's value. RPBE, without dispersion, has the same sign as r²SCAN+rVV10."}, {"quantity": "segregation energy to the fourth atomic layer", "definition": "As for the value before, at this site.", "eV": {"r²SCAN+rVV10": -0.09, "HSE06-D3(BJ)": -0.1, "rev-vdW-DF2": -0.08, "RPBE": -0.08}, "agreement": "The slab's 3 methods with dispersion agree on the sign, and span 0.02 eV. RPBE, without dispersion, has the same sign as r²SCAN+rVV10."}, {"quantity": "segregation energy to the sixth atomic layer", "definition": "As for the value before, at this site.", "eV": {"r²SCAN+rVV10": 0.01, "HSE06-D3(BJ)": 0.01, "rev-vdW-DF2": 0.01, "RPBE": 0.0}, "agreement": "The slab's 3 methods with dispersion agree on the sign, and span 0.00 eV."}], "states": {"about": "All of these are r²SCAN+rVV10's, unless a key names another method. An atom's number is its place in the cell, and a bonded neighbour is any atom within about 1.3 times the sum of the covalent radii, which at a saddle can be a mere contact. Bader's charges are left out where their basins were doubtful, and on a slab with covalent bonds between like atoms, where their signs can mislead. Löwdin's are on another scale, and are too positive by the electrons that their orbitals miss, as their mean shows. A slab's gap and edges are those of the whole thin slab at its k-points, surface states and underside included, so they aren't the material's own. Those points omit Γ, so they can overstate even the slab's gap, and serve only to compare states. The dipole is the whole cell's, and is positive where its positive end is on top.", "each": [{"state": "P in the top atomic layer", "formula": "Ga₄₈As₆₁PH₁₂", "forms_relaxed_by_dft": 2, "bonded_neighbours_Å": {"P2": "As10 2.35, As8 2.36, As3 2.47"}, "loewdin_charges_e": {"P2": 0.01, "mean of all atoms": 0.03}, "gap_eV": {"r²SCAN+rVV10": 1.2, "HSE06-D3(BJ)": 1.61}, "band_edges_from_the_vacuum_eV": {"r²SCAN+rVV10": {"highest_filled": -5.2, "lowest_empty": -3.99}, "HSE06-D3(BJ)": {"highest_filled": -5.38, "lowest_empty": -3.77}}, "dipole_e_Å": -0.44, "positions_Å": "P2 8.52 3.25 25.63; As3 10.29 4.98 25.74; As8 9.61 1.40 24.65; As10 6.89 4.14 24.20"}, {"state": "P in the second atomic layer (a fourfold site next to two anions)", "formula": "Ga₄₈As₆₁PH₁₂", "forms_relaxed_by_dft": 1, "bonded_neighbours_Å": {"P10": "Ga20 2.32, Ga18 2.46, As2 2.36, As4 2.37"}, "loewdin_charges_e": {"P10": 0.09, "mean of all atoms": 0.03}, "gap_eV": {"r²SCAN+rVV10": 1.16, "HSE06-D3(BJ)": 1.57}, "band_edges_from_the_vacuum_eV": {"r²SCAN+rVV10": {"highest_filled": -5.12, "lowest_empty": -3.96}, "HSE06-D3(BJ)": {"highest_filled": -5.31, "lowest_empty": -3.74}}, "dipole_e_Å": -0.39, "positions_Å": "As2 8.44 3.25 25.68; As4 5.91 5.80 25.62; P10 6.87 4.19 24.17; Ga18 5.38 2.55 23.09; Ga20 8.14 5.39 22.65"}, {"state": "P in the second atomic layer (a threefold site next to one anion)", "formula": "Ga₄₈As₆₁PH₁₂", "forms_relaxed_by_dft": 1, "bonded_neighbours_Å": {"P7": "Ga18 2.33, Ga15 2.34, As1 2.34"}, "loewdin_charges_e": {"P7": -0.12, "mean of all atoms": 0.03}, "gap_eV": {"r²SCAN+rVV10": 1.19, "HSE06-D3(BJ)": 1.6}, "band_edges_from_the_vacuum_eV": {"r²SCAN+rVV10": {"highest_filled": -5.13, "lowest_empty": -3.94}, "HSE06-D3(BJ)": {"highest_filled": -5.31, "lowest_empty": -3.71}}, "dipole_e_Å": -0.4, "positions_Å": "As1 5.03 -0.48 25.68; P7 3.96 1.23 24.51; Ga15 2.68 -0.03 23.00; Ga18 5.30 2.47 23.06"}, {"state": "P in the fourth atomic layer", "formula": "Ga₄₈As₆₁PH₁₂", "forms_relaxed_by_dft": 5, "bonded_neighbours_Å": {"P28": "Ga20 2.31, Ga22 2.31, Ga38 2.34, Ga36 2.34"}, "loewdin_charges_e": {"P28": -0.07, "mean of all atoms": 0.03}, "gap_eV": {"r²SCAN+rVV10": 1.2, "HSE06-D3(BJ)": 1.61}, "band_edges_from_the_vacuum_eV": {"r²SCAN+rVV10": {"highest_filled": -5.13, "lowest_empty": -3.93}, "HSE06-D3(BJ)": {"highest_filled": -5.32, "lowest_empty": -3.71}}, "dipole_e_Å": -0.4, "positions_Å": "Ga20 8.13 5.46 22.60; Ga22 5.46 8.13 22.59; P28 6.79 6.79 21.27; Ga36 5.38 5.38 20.05; Ga38 8.20 8.20 20.05"}, {"state": "P in the sixth atomic layer", "formula": "Ga₄₈As₆₁PH₁₂", "forms_relaxed_by_dft": 2, "bonded_neighbours_Å": {"P42": "Ga50 2.34, Ga36 2.35, Ga34 2.35, Ga52 2.36"}, "loewdin_charges_e": {"P42": -0.06, "mean of all atoms": 0.03}, "gap_eV": {"r²SCAN+rVV10": 1.19, "HSE06-D3(BJ)": 1.6}, "band_edges_from_the_vacuum_eV": {"r²SCAN+rVV10": {"highest_filled": -5.14, "lowest_empty": -3.95}, "HSE06-D3(BJ)": {"highest_filled": -5.32, "lowest_empty": -3.73}}, "dipole_e_Å": -0.4, "positions_Å": "Ga34 8.12 2.69 19.98; Ga36 5.38 5.31 19.97; P42 6.77 4.02 18.58; Ga50 5.46 2.71 17.15; Ga52 8.11 5.39 17.22"}, {"state": "P in the eighth atomic layer", "formula": "Ga₄₈As₆₁PH₁₂", "forms_relaxed_by_dft": 4, "bonded_neighbours_Å": {"P57": "Ga51 2.35, Ga68 2.35, Ga65 2.35, Ga50 2.35"}, "loewdin_charges_e": {"P57": -0.06, "mean of all atoms": 0.03}, "gap_eV": {"r²SCAN+rVV10": 1.19, "HSE06-D3(BJ)": 1.6}, "band_edges_from_the_vacuum_eV": {"r²SCAN+rVV10": {"highest_filled": -5.14, "lowest_empty": -3.95}, "HSE06-D3(BJ)": {"highest_filled": -5.33, "lowest_empty": -3.73}}, "dipole_e_Å": -0.4, "positions_Å": "Ga50 5.38 2.71 17.06; Ga51 2.71 5.38 17.07; P57 4.05 4.06 15.67; Ga65 2.72 2.71 14.28; Ga68 5.38 5.40 14.28"}]}, "run_times": ["r²SCAN+rVV10 relaxation in our DFT code, with the learned potential PET-MAD choosing the steps, 15 runs (122 atoms): 116 to 752 s each on 16 vCPUs (AMD EPYC, Intel Xeon).", "r²SCAN+rVV10 single point in our DFT code, with a search for lower electronic states, 15 runs (122 atoms): 225 to 1,167 s each on 16 vCPUs (AMD EPYC, AMD EPYC 9755, Intel Xeon, Intel Xeon 6975P-C).", "rev-vdW-DF2 single point in our DFT code, with a search for lower electronic states, 6 runs (122 atoms): 291 to 471 s each on 16 vCPUs (AMD EPYC, AMD EPYC 9755, Intel Xeon).", "RPBE single point in our DFT code, with a search for lower electronic states, 6 runs (122 atoms): 270 to 569 s each on 16 vCPUs (AMD EPYC, AMD EPYC 9755, Intel Xeon, Intel Xeon 6975P-C).", "HSE06-D3(BJ) single point in our DFT code, with a search for lower electronic states, 3 runs (122 atoms): 1,352 to 2,408 s each on 32 vCPUs (AMD EPYC 9755, Intel Xeon).", "ωB97M-V single point in our DFT code, with a search for lower electronic states (122 atoms): 5,143 s on 32 vCPUs (AMD EPYC 9755).", "HSE06-D3(BJ) single point in our DFT code, with a search for lower electronic states, 3 runs (122 atoms): 37 s each on one H100."]}